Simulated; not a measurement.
{"formula": "La4PdSe3", "space_group": "P2/c", "property": "electric field gradients and quadrupole couplings", "method": {"name": "r²SCAN+rVV10", "program": "dft", "known_error": "In our tests on 74 crystals, 83 quadrupole couplings of various elements lay typically 10% from the measured ones, and within 25% four times in five, though small ones can be far off."}, "notes": ["The gradients are for atoms at rest. Vzz is the tensor's principal value of largest size. A coupling is the size of eQVzz/h, for the isotope's tabulated quadrupole moment Q (Stone, IAEA, INDC(NDS)-0833, 2021). A site's number counts its element's sites in the structure's order."], "caution": "Some of these results are doubtful; see the notes after them.", "structure": {"cell": {"a": 7.524, "b": 8.616, "c": 7.369, "beta": 109.08}, "sites": [["La", "4g", 0.2436, 0.1223, 0.0044], ["La", "4g", 0.2478, 0.3724, 0.4991], ["Pd", "2e", 0, 0.1245, 0.25], ["Se", "2e", 0, 0.6244, 0.25], ["Se", "2f", 0.5, 0.3783, 0.25], ["Se", "2f", 0.5, 0.873, 0.25]], "relaxed_in": "r²SCAN+rVV10", "starting_structure": "a calculated one from the Alexandria database"}, "values": {"sites": {"La1": {"Vzz_1e21_V_per_m2": 2.75, "asymmetry": 0.83, "Vzz_axis": "at 34° to its shortest bond (to Pd)", "isotope": "139La", "quadrupole_coupling_size_MHz": 13.7, "highest_NQR_line_MHz": 2.72}, "La2": {"Vzz_1e21_V_per_m2": -1.38, "asymmetry": 0.67, "Vzz_axis": "along its bonds to Pd and Se", "isotope": "139La", "quadrupole_coupling_size_MHz": 6.9, "highest_NQR_line_MHz": 1.41}, "Pd": {"Vzz_1e21_V_per_m2": null}, "Se1": {"Vzz_1e21_V_per_m2": 1.17, "asymmetry": 0.12}, "Se2": {"Vzz_1e21_V_per_m2": -2.23, "asymmetry": 0.02}, "Se3": {"Vzz_1e21_V_per_m2": 2.78, "asymmetry": 0.65}}}, "ground_state": {"method": "r²SCAN+rVV10", "program": "dft", "energy_above_hull_meV_per_atom": 45, "magnetic_order": "none"}, "notes_on_the_results": {"notes": ["In 10²¹ V/m², Vzz comes out as +5.26 (asymmetry 0.39) at Pd. That isn't given as a value, since it's what is left of large parts that cancel, on which our codes have disagreed.", "At Se1, Se2 and Se3, a coarser mesh of k-points may change the gradient by up to a quarter, or by 0.04 × 10²¹ V/m² where it is small.", "Where the asymmetry is near 1, Vzz's sign and axis say little."]}, "run_times": {"this_property": ["r²SCAN+rVV10 single point with electric field gradients, 2 runs (16 atoms): 28 s (192 k-points) and 69 s (432 k-points) on 16 vCPUs (Intel Xeon)."]}}